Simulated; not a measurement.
{"formula": "Co6CuGa5", "space_group": "Immm", "property": "relaxed structure and formation energy", "method": {"name": "r²SCAN", "program": "dft", "known_error": "On magnetic metals in our tests, it missed measured formation enthalpies by 0.08 eV per atom and volumes by 2% on average. Its competing phases and elements may have used any of our builds. Put on one zero, their energies agreed within 0.13 meV per atom in nine of ten, but about one magnetic run in fifty ended in another state."}, "notes": ["A learned potential took the relaxation's first steps, and DFT finished it. No distortion of lower symmetry was looked for, except any that an order of spins or orbitals brings, so the crystal may be unstable against one.", "The hull is built from a list of measured and predicted phases of these elements, in the same method. Most of those were relaxed by a learned potential and then loosely by DFT, which in a few left the potential's cell as it was.", "In our tests the cohesive energies of 22 transition metals missed by 0.4 eV per atom on average, and a compound carries its elements' errors in proportion.", "The states at the Fermi level are averaged over about 0.1 eV.", "A label such as Co1 counts that element's sites, in the structure's order.", "The formation energy is relative to ferromagnetic fcc Co (lower in r²SCAN than its usual form), fcc Cu and α-Ga.", "Our list of phases has no other structure of this formula, so none was compared.", "r²SCAN puts the magnetic metals Cr, Fe and Co too low in energy beside many of their compounds, so one that has been made can seem unstable, most of all where that element is among its competing phases. In our tests, the formation energies of CoSb, Co₂P, Zr₂Co, HfCo₂, FeGe, FeSi and Cr₃Si lay about 0.1 to 0.2 eV per atom above measured ones, but those of Pt's alloys with Cr or Fe (CrPt₃, FePt, FePt₃ and Fe₃Pt) lay about as far below.", "r²SCAN can give a metal moments that are too large, or that the real one lacks, and can choose the wrong order."], "structure": {"cell": {"a": 3.958, "b": 5.92, "c": 11.909}, "sites": [["Co", "4g", 0, 0.2554, 0], ["Co", "8l", 0, 0.2474, 0.3321], ["Cu", "2b", 0, 0.5, 0.5], ["Ga", "2c", 0.5, 0.5, 0], ["Ga", "4i", 0, 0, 0.1609], ["Ga", "4j", 0.5, 0, 0.3314]], "relaxed_in": "r²SCAN", "before_relaxation": {"source": "a calculated one from the Alexandria database", "space_group": "Immm", "cell": {"a": 4.051, "b": 5.763, "c": 12.173}, "sites": [["Co", "4g", 0, 0.2567, 0], ["Co", "8l", 0, 0.247, 0.3311], ["Cu", "2b", 0, 0.5, 0.5], ["Ga", "2c", 0.5, 0.5, 0], ["Ga", "4i", 0, 0, 0.16], ["Ga", "4j", 0.5, 0, 0.3321]]}}, "values": {"formation_energy_eV_per_atom": -0.117, "energy_above_hull_meV_per_atom": 41, "cohesive_energy_eV_per_atom": 3.99, "band_gap_eV": 0.0, "states_at_fermi_level_per_eV_per_atom": 0.37, "unenhanced_sommerfeld_coefficient_mJ_per_K2_per_mol_of_atoms": 0.87, "density_g_per_cm3": 9.11, "volume_Å3_per_atom": 11.63, "magnetic_order": "antiferromagnetic", "kind_of_order_is_decided_in_this_method": true, "net_moment_μB_per_formula_unit": 0.0, "dimensions_of_bonding": 3, "is_polar": false, "nearest_neighbours_Å": {"Co–Ga": 2.44, "Co–Cu": 2.49}, "neighbours": {"Co1": "6 Ga (2 at 2.44, 2 at 2.45 and 2 at 2.48 Å), 2 Cu at 2.49 Å and 5 Co (4 at 2.81 and 1 at 2.90 Å)", "Co2": "7 Ga (3 at 2.46, 3 at 2.48 and 1 at 2.51 Å), 1 Cu at 2.50 Å and 4 Co (2 at 2.78 and 2 at 2.81 Å)", "Cu": "8 Co (4 at 2.49 and 4 at 2.50 Å) and 4 Ga at 2.75 Å", "Ga1": "8 Co (4 at 2.45 and 4 at 2.48 Å) and 4 Ga at 2.82 Å", "Ga2": "8 Co (2 at 2.44, 4 at 2.48 and 2 at 2.51 Å), 2 Cu at 2.75 Å and 2 Ga at 2.84 Å", "Ga3": "8 Co (6 at 2.46 and 2 at 2.48 Å) and 4 Ga (2 at 2.82 and 2 at 2.84 Å)"}, "shortest_distances_of_other_pairs_Å": {"Cu–Cu": 3.96}, "lowest_mixture_of_other_formulas": [{"formula": "CoGa", "space_group": "Pm-3m", "share_of_atoms": 0.8, "formation_energy_eV_per_atom": -0.189, "structure_is_from": "the Materials Project"}, {"formula": "Cu5Ga", "space_group": "P-62m", "share_of_atoms": 0.1, "formation_energy_eV_per_atom": -0.075, "structure_is_by_analogy": true}, {"formula": "Co", "share_of_atoms": 0.1}], "energy_above_that_mixture_meV_per_atom": 41}, "notes_on_the_results": {"notes": ["The relaxed crystal is itself among the listed phases, one from Alexandria."]}, "run_times": {"relaxation_and_ground_state": ["The learned potential PET-OMat, first guess at the structure, which DFT may not use (12 atoms): 9 s on 4 vCPUs (AMD EPYC).", "r²SCAN single point (12 atoms, 64 k-points, spin-polarised): 5.6 min on 4 vCPUs (AMD EPYC).", "r²SCAN single point, 3 runs (12 atoms, 320 k-points, spin-polarised, light settings): 64 s to 3.8 min each on 16 vCPUs (AMD EPYC), summing to 6.2 min.", "r²SCAN relaxation, 3 runs (spin-polarised): from 18 s (12 atoms, 243 k-points, 7 steps) to 88 s (24 atoms, 162 k-points, 6 steps) on 16 vCPUs (AMD EPYC), summing to 2.3 min.", "r²SCAN single point (12 atoms, 320 k-points, light settings): 16 s on 4 vCPUs (AMD EPYC).", "r²SCAN single point, 29 runs (spin-polarised): from 9 s (12 atoms, 320 k-points, light settings) to 86 s (24 atoms, 400 k-points) on 16 vCPUs (AMD EPYC), summing to 16 min.", "r²SCAN single point with band energies (24 atoms, 400 k-points, bands at 156 k-points, spin-polarised): 89 s on 16 vCPUs (AMD EPYC).", "Together these used 7.5 vCPU-hours."]}}